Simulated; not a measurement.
{"step": "MoBr2* → MoBr* + Br*", "covered_by": "Br*, 7 in the cell, or 6.2 a nm²", "face": "Mo(110)", "about": "Part of a network of reactions for the thermal atomic layer deposition of Mo on itself. The slab was cut from the crystal at rev-vdW-DF2's lattice (a = 3.149 Å), and is 6.7 Å thick, with its lowest 50% of atoms held. In rev-vdW-DF2's tests of this slab with Cl, CO and an adatom, a finer k-mesh than the energies' moved an energy of adsorption by up to 0.03 eV (1.5%), a wider cell (where the site was the same) by 0.02 eV (0.8%), and more held layers by 0.02 eV (0.9%), where the percentages are of those energies' mean size. ", "method": "Plane-wave PAW DFT in our DFT code. rev-vdW-DF2 made the structures and vibrations, from starts that learned potentials proposed, and r²SCAN+rVV10, optB88-vdW and RPBE are single points on those structures. optB88-vdW is close kin to rev-vdW-DF2, so their agreement shows little. RPBE has no dispersion, so it binds large fragments too weakly, to the slab and to each other. A star marks what is adsorbed. Energies are electronic, with no zero-point energy unless they say so. PET-MAD ran with D3 dispersion. The slab is Mo64, with its lowest 32 atoms held, in a cell of 1.12 nm² by 25 Å, with a dipole correction. Its k-mesh is 2×2 shifted for structures and 3×3 for energies, which are extrapolated from a Gaussian smearing of 0.2 eV. Each energy had a search for lower electronic states. rev-vdW-DF2's also tested for a magnet, and the other methods have spin only where it found one. In a bond or a structure the slab's atoms are marked (s) and the layer's (l), and z is from the slab's highest atom under the layer alone. Atoms count as bonded within 1.22 times the sum of their covalent radii plus 0.1 Å, and hollows of different stacking aren't told apart. Wavenumbers are with the slab held still, so by the reduced mass the stretch of a bond to one of its atoms is too low, by up to about half where that atom is much the lighter. The layer is held still too, so the stretch of a heavy atom's bond to one of its light atoms can be several times too low. The layer's copies are spectators, and whatever the equation names is added to them. Every structure has that same count, which stay whole on the slab but are arranged anew, and its energy is taken against the layer alone, as its own search arranged it, which needn't be the lowest way. What is added can squeeze the spectators into the rest of a small cell, which can cost more than on a wide face at this coverage. Only a metal atom that is added, bare or in a complex, may bond to spectators, and not if one of its ligands is their like. Any other bond to one counts as another species, and so as another step. Whether such a layer would form, or last at a process's temperature, isn't tested here. Each reactant and product is at its lowest found, in a cell of its own with the whole layer.", "the_layer_alone_in_rev-vdW-DF2": {"copies_by_their_bonds": {"Br to 3 Mo": 6, "Br to 4 Mo": 1}}, "search": "The learned potential PET-MAD began 36 scans and 80 guesses with the bonds half made, tried tops in 64 further arrangements of the spectators, and refined the lowest.", "known_errors": ["Against 15 barriers of small molecules on Ru, Rh, Ir and NiAl, derived from measurements (three are those of functionals that match molecular beams, one of them RPBE), the mean absolute error was 0.41 eV (46% of the mean size) in rev-vdW-DF2, 0.50 (55%) in r²SCAN+rVV10, 0.35 (39%) in optB88-vdW and 0.16 (18%) in RPBE. On average rev-vdW-DF2 put the 7 from the gas 0.56 eV (77%) too low, the 5 splittings on the surface 0.29 eV (31%) too low and the 3 recombinations 0.28 eV (22%) too high. In rev-vdW-DF2, 29 differences between them of over 0.2 eV (0.87 on average) were 58% off, and 86% had the right sign. So rev-vdW-DF2 missed our pass mark (0.2 eV and 25%, with differences under 50% off and 85% right in sign). RPBE met it. Trends between faces are barely tested. No measured case had a halogen, a precursor or a large ligand, or was on Mo or a silicide.", "In all 26 whole reactions that were checked against tabulated enthalpies (of metal halides, carbonyls and RuO₄), all four methods put the way from the gaseous precursor to the film too far uphill, by a mean 1.6 to 1.9 eV a molecule (47% to 57% of the mean size). Their spread doesn't show this error, and how it's shared among the steps is unknown.", "That check is of clean faces. Among spectators only two values were checked, water's binding among O on Ru and CO's barrier to burning among O on Rh (with 0.44 of a layer, against the measured 0.5), and the mean absolute error was 0.18 eV (20% of the mean size) in rev-vdW-DF2, 0.33 (37%) in r²SCAN+rVV10, 0.18 (21%) in optB88-vdW and 0.27 (30%) in RPBE. These are too few for a pass.", "A lower arrangement may exist. A fragment that is no step's reactant has seldom had such a start.", "Of 161 random states and tops on covered faces, a search twice as long from another seed found one lower by over 0.1 eV for 29 (18%), by 1.12 eV at most, and only a higher one for 25. It found one for 1 of the 2 that had none.", "In 14 random cases with no spin in the narrower cells, VASP's r²SCAN+rVV10 gave the saddles' heights over their two ends within 0.008 eV of this program's on average (1.0% of their mean size), and 0.04 eV at worst."], "outcome": "Its barrier is unknown, which doesn't show that the step is slow. The search with the potential found no path from these reactants to these products. That may mean that the layer leaves it no room or reacts with it, or only that the search failed.", "reaction_energy_eV": {"covered": {"rev-vdW-DF2": -0.85, "r²SCAN+rVV10": -0.9, "optB88-vdW": -0.88, "RPBE": -0.89, "range": "0.05 eV, 6% of their mean size (0.05 eV without RPBE)", "signs": "agree"}, "clean": {"rev-vdW-DF2": -0.09, "r²SCAN+rVV10": -0.15, "optB88-vdW": -0.06, "RPBE": -0.02}}, "doubts": ["Some of these results are doubtful; see the notes after them."], "notes_on_the_results": {"doubts": ["In rev-vdW-DF2 1 of 2 starts of MoBr* didn't stay as they were. The lowest of those bonded to a spectator, or changed or pushed off one, 0.23 eV below the given state, which may be short-lived.", "In rev-vdW-DF2 2 of 5 starts of MoBr* on the clean face didn't stay as they were. The lowest of those became Mo* + Br*, 0.30 eV below the given state, which may be short-lived."]}, "run_times": ["a search for a fragment's layers with the learned potential PET-MAD (78 atoms): 1,186 s on 16 vCPUs (AMD EPYC).", "anneals by molecular dynamics, and relaxations with a learned potential, and not DFT (71 atoms): 87 s on one shared H100.", "relaxations with a learned potential, and not DFT (71 atoms): 1 s on one shared H100.", "rev-vdW-DF2 relaxation of a slab in our DFT code, 4 runs (71 atoms): 37 to 54 s each on 16 vCPUs (AMD EPYC).", "rev-vdW-DF2 single point on a slab in our DFT code, with a search for lower electronic states (71 atoms): 186 s on 16 vCPUs (AMD EPYC).", "a search for a fragment's poses with the learned potential PET-MAD (67 atoms): 260 s on 16 vCPUs (AMD EPYC).", "a search for a step's saddles with the learned potential PET-MAD, 2 runs (67 to 74 atoms): 246 to 914 s each on 16 vCPUs (AMD EPYC).", "a search for a fragment's poses among spectators with the learned potential PET-MAD (74 atoms): 336 s on 16 vCPUs (AMD EPYC)."]}